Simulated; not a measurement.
{"formula": "Ba3ZnON2", "space_group": "P4/mmm", "property": "point defect", "of": {"defect": "Zn vacancy"}, "method": {"name": "r²SCAN supercell at one k-point, searched from several starting structures in PBEsol, corrected for its size, and set against HSE06's band edges", "program": "VASP 6.6.1, with our DFT code for the band edges and the permittivity, and pydefect 0.10.1 for the correction"}, "notes": ["Charges from +4 to −2 were calculated, in a supercell of 56 atoms whose images lie 11.6 Å apart. There, at one mean-value k-point, away from Γ, VASP relaxed 32 defect structures with PBEsol, and then, with r²SCAN, the best at each charge that the defect held. A relaxation stops, often at its first step in the second functional, once it is predicted to gain under 4 meV more in the first or 8 meV in the second, and that gain is counted. One that runs out of steps may have up to 50 meV left. The size correction (after Kumagai and Oba) uses a static permittivity of 53 to 56 by axis."], "caution": "Some of these results are doubtful; see the notes after them.", "values": {"host_band_gap_eV": 1.29, "stable_charges": null, "transition_levels": [{"charges": "+4/+3", "above_valence_band_eV": 0.13, "below_conduction_band_eV": 1.16}, {"charges": "+3/+2", "above_valence_band_eV": 0.47, "below_conduction_band_eV": 0.82}, {"charges": "+2/+1", "above_valence_band_eV": null, "below_conduction_band_eV": null}], "formation_energy_with_fermi_level_at_valence_band_top_eV": {"+4": -1.79, "+3": -1.66, "+2": -1.19, "+1": null, "0": 1.21}, "formation_energy_with_fermi_level_in_mid_gap_eV": 0.1, "growth_for_these_energies": {"favours_the_defect": "most", "chemical_potentials_from_elements_at_0_K_eV": {"Zn": -0.23}, "in_equilibrium_with": ["the phases into which the crystal would decompose, in its place", "N₂ gas at 1000 K and 1 bar", "solid Ba₂ZnN₂ from the Materials Project", "solid Ba₁₂N₇ from our own calculations"]}, "unpaired_electrons": {"+4": null, "+3": 1, "+2": 2}, "capture_of_a_carrier": {"charge_before": 3, "captures": "electron", "zero_phonon_line_eV": 0.82, "relaxation_energy_eV": 0.7, "mean_phonon_energy_meV": 103, "huang_rhys_factor": null, "classical_barrier_to_nonradiative_capture_eV": 0.01, "emission_peak_if_radiative_eV": null, "emission_width_at_300_K_eV": null}}, "structure": {"cell": {"a": 4.107, "c": 9.167}, "sites": [["Ba", "1a", 0, 0, 0], ["Ba", "2h", 0.5, 0.5, 0.2818], ["Zn", "1b", 0, 0, 0.5], ["O", "1c", 0.5, 0.5, 0], ["N", "2g", 0, 0, 0.3011]], "relaxed_in": "r²SCAN", "starting_structure": "a calculated one from the Materials Project"}, "ground_state": {"method": "r²SCAN", "program": "our DFT code", "energy_above_hull_meV_per_atom": 9, "magnetic_order": "none"}, "notes_on_the_results": {"notes": ["Aligned by the mean electrostatic potential, HSE06's valence-band top lies 0.48 eV below r²SCAN's, and its conduction-band bottom 0.21 eV above r²SCAN's, whose gap is 0.60 eV with the supercell's settings. Unless it is said below, a deep level stays put while those edges move, so its depth changes by that edge's shift.", "The level (+2/+1) isn't given: a further electron may well be held like the one before it, but this method can't show how deeply. Whatever that state's energy, the charges +2 and 0 cross 1.20 eV above the valence-band top and 0.09 eV below the conduction-band bottom.", "At a charge of 0, one N atom nearby moves 2.6 Å, into the empty site, and then has 1 N at 1.26 Å. At a charge of +2, with two unpaired electrons and 75% of the atoms' spin on two N, one N atom nearby moves 2.5 Å, into the empty site, and then has 1 N at 1.24 Å. At a charge of +3, with one unpaired electron and 86% of the atoms' spin on two N, one N atom nearby moves 2.2 Å, into the empty site, and then has 1 N at 1.18 Å. At a charge of +4, one N atom nearby moves 1.3 Å towards the site, and then has 1 N at 1.14 Å, while one other N atom moves 1.3 Å towards the site.", "These energies put the crystal 9 meV per atom above its competing phases of other formulas, which is within the functional's error, so it is taken as level with them, which narrows the chemical potentials' range or fixes them.", "At a charge of +3 the defect can capture an electron from the conduction-band bottom, which frees 0.82 eV. The atoms then move, by 3.3 amu^½ Å in mass-weighted distance, and give 0.70 eV to phonons, so the emission peaks at 0.12 eV. Of that relaxation, 0.30 eV is the correction for the cell's size, mostly for the ions' polarisation beyond it. The motion and its forces are only those within the cell. By the forces that set off that motion, the phonons' mean energy is 103 meV, and so the Huang–Rhys factor is 6.8. That makes the band 0.63 eV wide at half its height in the cold, and 0.65 eV at 300 K. The two states' parabolas cross 0.01 eV up, which is the classical barrier to capture without light. Any error in HSE06's gap passes into these energies. Stiff modes rule the phonons' mean energy, and far softer ones the atoms' motion, so that Huang–Rhys factor can't be trusted. By these energies so much of what the capture frees goes to phonons that it would hardly give light, so its peak and width are only for information. In our tests in GaN, this method's emission peaks were 0.15 to 0.9 eV too low.", "At a charge of 0 or above, the vacancy's holes can bond the anions around it in many ways. So further starting structures brought those anions together, or moved one towards the empty site. The most promising new structures, if any, were also relaxed in r²SCAN, and count where it finds them clearly lower. A still lower one isn't ruled out. The spin isn't settled, since with two unpaired electrons the charge of +4 lies only about 0.06 eV higher than with none. That near the valence-band top, and at so high a charge, (+4/+3) may not lie in the gap at all, given the error of the correction for the cell's size.", "These further numbers aren't settled. By r²SCAN's own states, at +4, +3, +2, +1, 0, −1 and −2, (+2/+1) lies 0.12 eV inside the conduction band. A carrier in a wide orbital is counted from its band edge there, and moves with it from r²SCAN to HSE06. The energy of so spread an electron depends on the cell. At its one k-point, the perfect crystal's lowest empty level lies 0.40 eV above the conduction-band bottom.", "Whether a charge more negative than +1 is stable isn't known, since that turns on an energy that this method can't give.", "These numbers aren't settled, and are only for information. The charges that came out stable are +4, +3, +2 and 0. With the Fermi level at the valence-band top, the formation energy came out at 0.09 eV or less at a charge of +1, 2.83 eV at −1 and 4.75 eV at −2. A bound isn't a run's energy, but that of the next charge with a weakly bound carrier added. Counted from the valence-band top, the runs put the level (+2/0) at 1.20 eV.", "N₂ and O₂ are taken as no richer than at 1000 K and 1 bar, and all else is at 0 K. With the Fermi level less than 0.60 eV above the valence-band top its energy is below zero, so it would form until it had pushed the Fermi level back.", "The level (+4/+3) lies inside r²SCAN's own valence band, and would leave the gap if it moved with that edge to HSE06's. The level (+3/+2) lies inside r²SCAN's own valence band, and would leave the gap if it moved with that edge to HSE06's. Each charge's spin was chosen at a k-point that splits degenerate levels, and in PBEsol unless another came close there, so a higher one may be the true one. Only the nearest neighbours are listed, so longer bonds may be left out.", "The remaining notes are on the crystal's structure and ground state.", "At its size, the gap in r²SCAN is typically 20 to 40% too narrow, by our tests, and can be under half the real one."], "on_the_method": {"known_error": "This sort of defect wasn't checked systematically, but donors' levels deeper than 0.1 eV were 0.4 eV from measured ones on average, and anion vacancies' 0.6 eV; formation energies were 0.5 eV off for Schottky and Frenkel pairs, nearly all in halides, and a like calculation of neutral oxygen vacancies was 0.8 eV off."}}, "run_times": {"this_property": ["Our DFT code, r²SCAN single point (7 atoms, 64 k-points): 7 s on 4 vCPUs (Intel Xeon).", "Our DFT code, HSE06 single point with band energies (7 atoms, 147 k-points, bands at 2 k-points): 57 s on 16 vCPUs (Intel Xeon).", "Our DFT code, r²SCAN single point with band energies (7 atoms, 128 k-points, bands at 4 k-points): 9 s on 4 vCPUs (Intel Xeon).", "Our DFT code, r²SCAN DFPT Γ-point phonons, permittivity and Born charges with their ground state (7 atoms, 256 k-points, further k-points of its own for the field's response): 50 s on 16 vCPUs (AMD EPYC).", "Our DFT code, r²SCAN DFPT Γ-point phonons with their ground state (7 atoms, 968 k-points): 51 s on 16 vCPUs (AMD EPYC).", "pydefect, finite-size charge corrections, 38 runs: 2 to 4 s each on 4 vCPUs, summing to 92 s.", "Its runs, timed or not, include those on the perfect crystal, and any on an element, but not those behind its hull of competing phases."]}}